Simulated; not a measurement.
{"formula": "Zn6InGa2", "space_group": "P4/mmm", "property": "orbital make-up of the electronic states", "method": {"name": "r²SCAN, with Löwdin's projections of the states", "program": "our DFT code", "known_error": "In our tests on 61 crystals, our DFT code and VASP agreed within 0.05 eV on a centre and 1 point on a share nine times in ten, but another choice of orbitals often changes a share by 10 to 60% of itself, and typically moves a centre by 0.1 eV, or by 0.3 for an early metal's d and 0.7 for a metal's p."}, "notes": ["Our DFT code projects the states on free atoms' orbitals, made orthogonal by Löwdin's method, and our own script averages over energy, so counts and shares are approximate.", "A shell's centre is the mean energy of the middle 80% of its filled states, over all its element's atoms, and its marks are the means around their 10% and 90% points. Its count includes its share of the bonds, so a formally empty shell has one too.", "In our tests against measurement (in arXiv:1505.05245 and arXiv:2007.11150), r²SCAN put the d states of Zn and Cd 1.6 to 3.2 eV too high.", "Energies are from the Fermi level, and states are counted down to −17 eV. A shell may have gaps between its marks, so its centre is a mean and needn't be a level. Weight in a distant band can pull a mark far out, and the centre too.", "Densities of states are of both spins, and are converged to about 5%, except beside narrow peaks and in dips. Those at the Fermi level are averaged over about 0.1 eV, so beside a steep edge they take in its tail.", "These states are calculated without spin–orbit coupling, which would split In 5p."], "caution": "Some of these results are doubtful; see the notes after them.", "values": {"filled_shells": {"Zn 3d": {"electrons_per_atom": 10.0, "centre_eV": -7.85, "lower_mark_eV": -8.5, "upper_mark_eV": -7.3}, "In 5s": {"electrons_per_atom": 1.3, "centre_eV": -4.2, "lower_mark_eV": -8.8, "upper_mark_eV": -0.9}, "In 5p": {"electrons_per_atom": 1.6, "centre_eV": -4.62, "lower_mark_eV": -9.4, "upper_mark_eV": -0.8}, "Ga 4s": {"electrons_per_atom": 1.4, "centre_eV": -6.31, "lower_mark_eV": -9.9, "upper_mark_eV": -1.5}, "Ga 4p": {"electrons_per_atom": 2.7, "centre_eV": -3.69, "lower_mark_eV": -8.2, "upper_mark_eV": -0.7}}, "states_at_the_fermi_level_per_eV_per_atom": 0.28, "mean_states_per_eV_per_atom_in_ranges_from_the_fermi_level": {"−1.5 to 0 eV": 0.31, "−0.3 to 0 eV": 0.28, "0 to 0.3 eV": 0.3, "0 to 1.5 eV": 0.29}, "shares_at_the_fermi_level_percent": {"Ga 4p": 26, "In 5p": 8, "Ga 4s": 7, "In 5s": 6, "Zn 3d": 2, "the rest": 51}, "states_at_the_fermi_level_per_eV_per_atom_of_its_element": {"Zn 3d": 0.008, "In 5s": 0.15, "In 5p": 0.19, "Ga 4s": 0.087, "Ga 4p": 0.33}}, "structure": {"cell": {"a": 3.959, "c": 9.639}, "sites": [["Zn", "1a", 0, 0, 0], ["Zn", "1c", 0.5, 0.5, 0], ["Zn", "4i", 0, 0.5, 0.1899], ["In", "1b", 0, 0, 0.5], ["Ga", "2h", 0.5, 0.5, 0.3665]], "relaxed_in": "r²SCAN", "starting_structure": "a calculated one from the Alexandria database"}, "ground_state": {"method": "r²SCAN", "program": "our DFT code", "energy_above_hull_meV_per_atom": 60, "magnetic_order": "none"}, "notes_on_the_results": {"notes": ["Within 1.5 eV of the Fermi level the density of states, per eV and atom and averaged over about 0.1 eV, is highest (0.36) at −1.40 eV. Within 1.5 eV of the Fermi level it is lowest (0.26) at +1.30 eV.", "The rest of the states lies in shells that aren't named, such as most elements' outer s, or in no orbital, as between the atoms. At the Fermi level it is so large that the named shells are a poor description. Most metals' empty p shells aren't projected on, so their neighbours' counts and shares take in part of that weight."]}, "run_times": {"this_property": ["Our DFT code, r²SCAN single point with density of states (9 atoms, 324 k-points, 2,023-point k-mesh for the density of states): 16 s on 16 vCPUs (AMD EPYC)."]}}